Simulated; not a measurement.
{"formula": "Ca3MnO4", "space_group": "C2/m", "property": "relaxed structure and formation energy", "method": {"name": "r²SCAN+U (U = 1.7 eV on Mn)", "program": "dft", "known_error": "On oxides and halides with a U in our tests, it missed measured formation enthalpies by 0.03 eV per atom and volumes by 1% on average. Its competing phases and elements may have used one too. Put on one zero, their energies agreed within 0.13 meV per atom in nine of ten, but about one magnetic run in fifty ended in another state."}, "notes": ["A learned potential took the relaxation's first steps, and DFT finished it. No distortion of lower symmetry was looked for, except any that an order of spins or orbitals brings, so the crystal may be unstable against one.", "The hull is built from a list of measured and predicted phases of these elements, in the same method. Most of those were relaxed by a learned potential and then loosely by DFT, which in a few left the potential's cell as it was.", "The energies of the metals with a U, and of O₂, F₂ and Cl₂, each have a shift that is fitted to measured formation enthalpies.", "A label such as Ca1 counts that element's sites, in the structure's order.", "The formation energy is relative to fcc Ca, Mn's fitted energy and O₂'s fitted energy.", "The relaxed crystal is itself among the listed phases, one from the Materials Project.", "Its gap is called direct or indirect in the zone of the magnetic cell, which is twice as large as the crystal's primitive cell and folds its bands.", "In our tests on oxides of divalent Mn or Ni, the gap in r²SCAN with a U was mostly too narrow, by up to 1.8 eV.", "r²SCAN+U can choose the wrong magnetic order, or give one to a crystal that really has none."], "values": {"formation_energy_eV_per_atom": -2.942, "energy_above_hull_meV_per_atom": 20, "band_gap_eV": 3.48, "gap_is_direct": true, "least_direct_gap_eV": 3.48, "density_g_per_cm3": 3.81, "volume_Å3_per_atom": 13.03, "magnetic_order": "antiferromagnetic", "kind_of_order_is_decided_in_this_method": true, "net_moment_μB_per_formula_unit": 0.0, "dimensions_of_bonding": 3, "is_polar": false, "nearest_neighbours_Å": {"Mn–O": 2.3, "Ca–O": 2.33}, "neighbours": {"Ca1": "6 O at 2.36 Å [CaO₆ octahedron]", "Ca2": "6 O at 2.33 to 2.41 Å [CaO₆ octahedron]", "Mn": "6 O (4 at 2.30 and 2 at 2.33 Å) [MnO₆ octahedron]", "O1": "2 Mn at 2.30 Å and 4 Ca (1 at 2.33, 1 at 2.36 and 2 at 2.40 Å)", "O2": "1 Mn at 2.33 Å and 5 Ca (2 at 2.34, 2 at 2.36 and 1 at 2.41 Å)"}, "shortest_distances_of_other_pairs_Å": {"Ca–Ca": 3.29, "Ca–Mn": 3.31, "Mn–Mn": 3.33}, "lowest_mixture_of_other_formulas": [{"formula": "CaO", "space_group": "Fm-3m", "share_of_atoms": 0.75, "formation_energy_eV_per_atom": -3.293, "structure_is_from": "the Materials Project"}, {"formula": "MnO", "space_group": "Fm-3m", "share_of_atoms": 0.25, "formation_energy_eV_per_atom": -1.97, "structure_is_from": "the Materials Project"}], "energy_above_that_mixture_meV_per_atom": 20}, "structure": {"cell": {"a": 11.007, "b": 3.331, "c": 5.77, "beta": 99.89}, "sites": [["Ca", "2a", 0, 0, 0], ["Ca", "4i", 0.2489, 0, 0.7458], ["Mn", "2d", 0, 0.5, 0.5], ["O", "4i", 0.1198, 0, 0.3805], ["O", "4i", 0.3754, 0, 0.131]], "relaxed_in": "r²SCAN+U (U = 1.7 eV on Mn)", "before_relaxation": {"source": "a calculated one from the Materials Project", "space_group": "C2/m", "cell": {"a": 11.008, "b": 3.337, "c": 5.776, "beta": 99.86}, "sites": [["Ca", "2a", 0, 0, 0], ["Ca", "4i", 0.2488, 0, 0.7455], ["Mn", "2d", 0, 0.5, 0.5], ["O", "4i", 0.119, 0, 0.3811], ["O", "4i", 0.3756, 0, 0.1319]]}}, "notes_on_the_results": {"notes": ["Through its 6 O, Ca1 shares edges with 8 Ca and 4 Mn, and corners with 6 Ca (Ca–O–Ca 177 to 179°). Through its 6 O, Ca2 shares edges with 9 Ca and 3 Mn, and corners with 3 Ca (Ca–O–Ca 177 to 179°) and 3 Mn. Through its 6 O, Mn shares edges with 10 Ca and 2 Mn, and corners with 6 Ca.", "Another structure of this formula, one from the Materials Project in space group Cmmm, lies 4 meV per atom above the crystal, which counts as a tie, and has nearly the same volume.", "Occupations of the d shells' natural orbitals, out of 1 for each spin, with U = 1.7 eV on Mn: Mn, majority 1.00 × 5 and minority 0.09 × 2, 0.03 × 3."]}, "run_times": {"relaxation_and_ground_state": ["The learned potential PET-OMat, first guess at the structure, which DFT may not use (8 atoms): 7 s on 4 vCPUs (Intel Xeon).", "r²SCAN+U single point, 9 runs (spin-polarised): from 6 s (8 atoms, 80 k-points) to 42 s (8 atoms, 480 k-points) on 4 vCPUs, summing to 2.6 min.", "r²SCAN+U single point, 3 runs (spin-polarised): from 12 s (8 atoms, 432 k-points) to 40 s (16 atoms, 240 k-points) on 16 vCPUs, summing to 74 s.", "r²SCAN+U relaxation (8 atoms, 80 k-points, spin-polarised, 4 steps): 14 s on 4 vCPUs (Intel Xeon 6975P-C).", "r²SCAN+U relaxation (16 atoms, 240 k-points, spin-polarised, 4 steps): 34 s on 16 vCPUs (AMD EPYC).", "r²SCAN+U single point with band energies, 2 runs (16 atoms, 240 k-points, spin-polarised): 4 s (bands at 45 k-points) and 4 s (bands at 189 k-points) on one H100 GPU.", "r²SCAN+U single point with band energies (16 atoms, 240 k-points, bands at 61 k-points, spin-polarised): 30 s on 16 vCPUs (Intel Xeon).", "Together these used 49 vCPU-minutes and 8 s of an H100."]}}